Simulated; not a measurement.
{"formula": "Cu2Mn3O8", "space_group": "C2/m", "property": "lattice thermal conductivity", "of": {"temperature_K": 600}, "method": {"name": "the phonons' Boltzmann equation with three-phonon, four-phonon and isotope scattering but none by spins, and wave-like tunnelling between branches, on forces from r²SCAN+U", "program": "The DFT code, phono3py 4.13 and FourPhonon 1.3, with our own scripts for the force constants", "known_error": "In our test of r²SCAN near 300 K on 44 crystals that are bonded in three dimensions, it lay typically 13% above single crystals' measured values and 50% above polycrystals', and one in ten was off by a factor of 2. None of those was a metal or a magnet, or held hydrogen."}, "notes": ["The conductivity is a mean over directions, for the perfect lattice as it is at 0 K, whether or not that survives to this temperature.", "The force constants were fitted to the forces in 54 randomly displaced supercells, with Born charges found by perturbation theory with PBEsol+U, on the crystal as relaxed in that, with a U of 7 eV on Cu and 3.9 eV on Mn.", "The forces are those of the antiferromagnetic state that was calculated, at 0 K. Heat that the spins carry is left out, and so is their scattering of phonons. That scattering would lower the lattice's part, above all where the spins are disordered. In our test at 300 K, MnF₂, MnO and MnTe, and NiO and Fe₂O₃ with a U, came out at 0.7 to 1.4 times their measured conductivities, but Cr₂O₃ at 3.4 times.", "The strongest bonds set the cubic forces' share, which says little of a loosely held atom.", "The carriers' medians are weighted by the heat that each mode carries, and that of the free path needn't be the product of the other two. These medians follow whichever modes still carry the heat, so more scattering can raise them.", "Branches are counted from the lowest at each wavevector.", "The phonons' mesh has 630 wavevectors, and a listed mode's share of the heat is that of all its equivalent wavevectors together. The modes nearest Γ also stand for the longer waves that the mesh misses, so their shares, and those of the lowest frequencies, depend on the mesh.", "Tunnelling between branches is in the conductivity, and is left out of the shares of the heat and of the medians.", "The grains' walls are taken to scatter every phonon. The values by axis within one grain have the bulk crystal's tunnelling.", "An element's sites are numbered in the order in which the structure lists them.", "The heat capacity and the diffusivity too are the vibrations' alone.", "Wavevectors q are in the reciprocal axes of the conventional cell.", "The remaining notes are on the crystal's structure and ground state.", "r²SCAN binds monovalent Cu in oxides too weakly against divalent Cu and the metal, by about 0.1 eV for each Cu atom in our test against measurement. So it makes Cu₂O unstable against CuO and Cu, though the real one is stable.", "r²SCAN+U can choose the wrong magnetic order, or give one to a crystal that really has none."], "caution": "The crystal's structure or ground state is in some doubt; see the notes after the results.", "values": {"conductivity_W_per_m_K": 6.6, "conductivity_by_axis_W_per_m_K": {"a": 4.7, "b": 7.7, "c": 7.3}, "principal_conductivities_W_per_m_K": [4.6, 7.6, 7.7], "isotopically_pure_conductivity_W_per_m_K": 6.7, "conductivity_in_100_nm_grains_W_per_m_K": 4.9, "conductivity_by_axis_within_one_100_nm_grain_W_per_m_K": {"a": 3.1, "b": 6.1, "c": 5.3}, "frequency_below_which_heat_is_carried_in_100_nm_grains_cm-1": {"50%": 96, "90%": 311}, "percent_of_heat_by_the_lowest_three_branches_in_100_nm_grains": 70, "lattice_thermal_diffusivity_mm2_per_s": 1.8, "isochoric_heat_capacity_MJ_per_m3_K": 3.76, "heat_carriers": {"median_free_path_nm": 25, "median_speed_km_per_s": 3.8, "median_lifetime_ps": 6.3, "percent_of_heat_capacity_that_carries_half_the_heat": 0.64}, "frequency_below_which_heat_is_carried_cm-1": {"50%": 79, "90%": 245}, "percent_of_heat_by_frequency_cm-1": {"0 to 50": 22, "50 to 100": 43, "100 to 150": 14, "150 to 200": 6, "200 to 250": 5, "250 to 300": 2, "300 to 350": 1, "350 to 400": 2, "over 400": 4}, "percent_of_heat_by_branch": {"1": 29, "2": 26, "3": 23, "4": 1, "5": 2, "6": 1, "7 to 39": 17}, "modes_that_carry_the_most_heat": [{"branch": 3, "at": "q = (0, 1/7, 0)", "equivalent_wavevectors": 2, "frequency_cm-1": 70, "speed_km_per_s": 7.9, "lifetime_ps": 15, "percent_of_heat": 3.2}, {"branch": 3, "at": "q = (0, 0, 1/9)", "equivalent_wavevectors": 2, "frequency_cm-1": 56, "speed_km_per_s": 7.1, "lifetime_ps": 20, "percent_of_heat": 3.0}, {"branch": 3, "at": "q = (1/5, 0, 0)", "equivalent_wavevectors": 2, "frequency_cm-1": 47, "speed_km_per_s": 6.7, "lifetime_ps": 25, "percent_of_heat": 3.0}, {"branch": 1, "at": "q = (0, 0, 1/9)", "equivalent_wavevectors": 2, "frequency_cm-1": 28, "speed_km_per_s": 4.3, "lifetime_ps": 46, "percent_of_heat": 2.5}, {"branch": 2, "at": "q = (0, 1/7, 1/9)", "equivalent_wavevectors": 4, "frequency_cm-1": 52, "speed_km_per_s": 4.4, "lifetime_ps": 22, "percent_of_heat": 2.2}, {"branch": 1, "at": "q = (1/5, 1/7, 0)", "equivalent_wavevectors": 4, "frequency_cm-1": 40, "speed_km_per_s": 3.7, "lifetime_ps": 26, "percent_of_heat": 2.0}, {"branch": 1, "at": "q = (1/5, 0, −1/9)", "equivalent_wavevectors": 2, "frequency_cm-1": 32, "speed_km_per_s": 4.2, "lifetime_ps": 39, "percent_of_heat": 1.9}, {"branch": 3, "at": "q = (0, 1/7, 1/9)", "equivalent_wavevectors": 4, "frequency_cm-1": 85, "speed_km_per_s": 7.0, "lifetime_ps": 6.3, "percent_of_heat": 1.7}], "heat_capacity_weighted_anharmonic_linewidth_percent_of_frequency": 2.5, "cubic_forces_at_classical_thermal_displacements_percent_of_harmonic": 20, "four_phonon_percent_of_heat_carrying_phonons_scattering": 9, "tunnelling_percent_of_conductivity": 9}, "structure": {"cell": {"a": 9.601, "b": 5.635, "c": 4.934, "beta": 100.83}, "sites": [["Cu", "4i", 0.2825, 0, 0.9329], ["Mn", "2a", 0, 0, 0], ["Mn", "4h", 0, 0.258, 0.5], ["O", "4i", 0.1006, 0, 0.362], ["O", "4i", 0.3973, 0, 0.6157], ["O", "8j", 0.1193, 0.2283, 0.8639]], "relaxed_in": "r²SCAN+U (U = 1.7 eV on Mn)", "starting_structure": "a measured one from the Crystallography Open Database"}, "ground_state": {"method": "r²SCAN+U", "program": "dft", "energy_above_hull_meV_per_atom": 12, "magnetic_order": "antiferromagnetic"}, "notes_on_the_results": {"notes": ["The direction of the lowest principal value lies 8° from a.", "The conductivity would be 9% higher without four-phonon scattering, and 1% lower in the relaxation-time approximation.", "Our own correction for the longest sound waves, which phono3py's mesh samples poorly, gives 14% of the conductivity.", "Tunnelling isn't calculated again for the mean values without four-phonon scattering, with one isotope of each element and in grains, but is held at 0.59 W/(m K).", "By the fitted force constants, the lowest optical mode at Γ is 155 cm⁻¹, moving the atoms mostly along c, with 98% of its kinetic energy on Cu; and the lowest mode of the waves that double the cell, at the zone-boundary point q = (1, 0, 0), is 74 cm⁻¹, moving the atoms mostly along c, with 48% of its kinetic energy on Mn (32% on Mn2 and 16% on Mn1), 33% on O (14% on O3 and 11% on O1) and 19% on Cu.", "A separate calculation of its harmonic spectrum, by frozen waves, found no imaginary mode at its own wavevectors.", "The remaining notes are on the crystal's structure and ground state.", "In rougher runs, whose k-points may differ, another magnetic order has nearly the lowest one's energy, and a gap in r²SCAN+U that is about 0.5 eV narrower.", "The crystal has moments on Cu, which has no U, and in our tests on such compounds the gap in r²SCAN+U was typically a third of HSE06's."]}, "run_times": {"this_property": ["Drawing of randomly displaced supercells: 2 s on 4 vCPUs (Intel Xeon).", "r²SCAN+U single point, 58 runs (spin-polarised): from 52 s (78 atoms, 12 k-points) to 2.9 min (104 atoms, 12 k-points) on 16 vCPUs, summing to 91 min.", "PBEsol+U single point, 2 runs (26 atoms, 32 k-points, spin-polarised): 18 s each on 4 vCPUs (AMD EPYC).", "PBEsol+U single point (26 atoms, 144 k-points, spin-polarised): 20 s on 16 vCPUs (AMD EPYC).", "PBEsol+U search for the lowest filling of the orbitals (26 atoms, 12 k-points, spin-polarised, light settings): 69 s on 4 vCPUs (AMD EPYC).", "PBEsol+U relaxation (26 atoms, 32 k-points, spin-polarised, 5 steps): 13 s on 16 vCPUs (AMD EPYC).", "PBEsol+U single point with band energies, 3 runs (26 atoms, 144 k-points, spin-polarised): from 19 s (bands at 10 k-points) to 35 s (bands at 102 k-points) on 16 vCPUs (AMD EPYC), summing to 75 s.", "PBEsol+U DFPT permittivity and Born charges with their ground state (26 atoms, 96 k-points, 384-point k-mesh for the field's response in a reduced basis, spin-polarised): 8.4 min on 32 vCPUs (AMD EPYC).", "phono3py and FourPhonon, phonon Boltzmann transport with three-phonon scattering and randomly sampled four-phonon processes, after a fit of force constants to given forces (13 atoms, 630 three-phonon q-points): 6.2 min on 16 vCPUs (Intel Xeon).", "Together these used 31 vCPU-hours."]}}